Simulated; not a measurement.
{"formula": "Mn2Fe3Sb(PO4)6", "space_group": "R3", "property": "Bader charges", "method": {"name": "r²SCAN+U (U = 1.7 eV on Mn and 2.5 eV on Fe), with Bader's analysis of the density", "program": "our DFT code", "known_error": "In our tests on over 100 crystals, our DFT code's and VASP's mean charges of an element differed by 0.01 e in the median, and by about 0.3 e at most, in perchlorates, where our DFT code's match a calculation with all the electrons."}, "notes": ["Sites are numbered by element in the order of the structure's list, and are given only where an element's atoms differ by 0.05 e or more.", "A Bader charge is not an oxidation state: in a salt it's usually smaller, and in an alloy it also counts how the atoms share the space.", "Our own script averages the atoms' charges, and gives any maximum of the density on a bond between two like atoms of a non-metal or metalloid to those atoms.", "The values leave out spin–orbit coupling.", "The remaining notes are on the crystal's structure and ground state.", "In our tests on oxides, the gap in r²SCAN with a U missed measured ones by 0.5 eV on average, and was about as often too wide as too narrow.", "r²SCAN+U can choose the wrong magnetic order, or give one to a crystal that really has none."], "values": {"mean_charges_e": {"Mn": 1.64, "Fe": 2.08, "Sb": 3.25, "P": 3.9, "O": -1.51}, "charges_of_unlike_sites_e": {"O1": -1.47, "O2": -1.52, "O3": -1.48, "O4": -1.51, "O5": -1.5, "O6": -1.51, "O7": -1.53, "O8": -1.52}, "mean_basin_volumes_Å3": {"Mn": 11.7, "Fe": 7.5, "Sb": 8.7, "P": 2.8, "O": 15.5}}, "structure": {"cell": {"a": 8.589, "c": 21.082}, "sites": [["Mn", "3a", 0, 0, -0.0009], ["Mn", "3a", 0, 0, 0.4931], ["Fe", "3a", 0, 0, 0.1396], ["Fe", "3a", 0, 0, 0.3478], ["Fe", "3a", 0, 0, 0.6377], ["Sb", "3a", 0, 0, 0.8493], ["P", "9b", 0.0024, 0.7088, 0.2426], ["P", "9b", 0.0394, 0.3701, 0.4085], ["O", "9b", 0.0175, 0.8381, 0.9135], ["O", "9b", 0.0183, 0.1833, 0.4157], ["O", "9b", 0.1393, 0.4687, 0.471], ["O", "9b", 0.1391, 0.672, 0.8492], ["O", "9b", 0.1392, 0.6745, 0.9696], ["O", "9b", 0.1442, 0.4702, 0.3507], ["O", "9b", 0.1647, 0.6811, 0.2379], ["O", "9b", 0.1689, 0.4788, 0.7387]], "relaxed_in": "r²SCAN+U (U = 1.7 eV on Mn and 2.5 eV on Fe)", "starting_structure": "a calculated one from the Materials Project"}, "ground_state": {"method": "r²SCAN+U", "program": "our DFT code", "energy_above_hull_meV_per_atom": 9, "magnetic_order": "ferrimagnetic"}, "run_times": {"this_property": ["Our DFT code, r²SCAN+U single point with Bader charges (36 atoms, 98 k-points, spin-polarised): 82 s on 16 vCPUs (AMD EPYC)."]}}